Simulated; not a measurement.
{"formula": "K3Na(SO4)2", "space_group": "P-3m1", "property": "Seebeck coefficient against doping and temperature", "of": {"carriers": "electrons"}, "method": {"name": "Boltzmann equation at a constant relaxation time, on HSE06's bands with spin–orbit coupling, as our own script fitted them to its levels and r²SCAN's", "program": "The DFT code and BoltzTraP2 26.3.1", "known_error": "In our only tests with gaps over 1 eV in r²SCAN, on three oxides and TiCoSb, whose gaps reach 2.2 eV, it fell short of all 14 measured coefficients, typically by a third."}, "notes": ["BoltzTraP2 interpolated the bands from 49 k-points that symmetry leaves distinct, and misses further points near the edges by about 2 meV.", "Each mass is that of one parabolic band with as many electrons and the same conductivity or Seebeck coefficient.", "The values without an axis are for grains of all orientations side by side.", "While one sign of carrier conducts, the coefficient depends on how the relaxation time changes with energy, and not on its length. The second set of values has scattering in proportion to the density of states, which in doped crystals missed measurements by more, nearly always falling short, and sometimes had the wrong sign.", "The highest power factor is sought among the dopings of 10¹⁷ to 10²¹ per cm³ that give the coefficient the carriers' own sign, and leave the Fermi level within 0.5 eV of the gap.", "Doping only moves the Fermi level in the static crystal's bands, which is crude at 10²¹ per cm³. Phonon drag and polarons are left out, and whether the crystal can be so doped or so heated isn't calculated.", "The remaining notes are on the crystal's structure and ground state.", "The gap in r²SCAN is typically 20 to 30% too narrow, by our tests."], "caution": "Some of these results are doubtful; see the notes after them.", "structure": {"cell": {"a": 5.661, "c": 7.289}, "sites": [["K", "1a", 0, 0, 0], ["K", "2d", "1/3", "2/3", 0.3257], ["Na", "1b", 0, 0, 0.5], ["S", "2d", "1/3", "2/3", 0.7682], ["O", "2d", "1/3", "2/3", 0.9689], ["O", "6i", 0.191, 0.809, 0.6961]], "relaxed_in": "r²SCAN", "starting_structure": "a measured one from the Crystallography Open Database"}, "values": {"net_doping_per_cm3": [1e+18, 1e+19, 1e+20, 1e+21], "seebeck_coefficient_microvolt_per_K": {"300 K": [-406, -215, -69, null], "600 K": [-496, -300, -126, null], "900 K": [-550, -353, -168, null]}, "seebeck_coefficient_with_scattering_by_density_of_states_microvolt_per_K": {"300 K": [-358, -174, -45, null], "600 K": [-449, -255, -90, null], "900 K": [-501, -305, -127, null]}, "seebeck_coefficient_by_axis_microvolt_per_K": {"a": {"300 K": [-406, -215, -69, null], "600 K": [-496, -301, -126, null], "900 K": [-550, -353, -168, null]}, "c": {"300 K": [-407, -216, -68, null], "600 K": [-496, -300, -125, null], "900 K": [-549, -352, -168, null]}}, "conductivity_over_relaxation_time_1e18_per_ohm_m_s": {"300 K": [0.055, 0.55, 5.3, null], "600 K": [0.054, 0.54, 5.3, null], "900 K": [0.053, 0.53, 5.2, null]}, "conductivity_over_relaxation_time_by_axis_1e18_per_ohm_m_s": {"a": {"300 K": [0.054, 0.54, 5.3, null], "600 K": [0.053, 0.53, 5.2, null], "900 K": [0.052, 0.52, 5.1, null]}, "c": {"300 K": [0.056, 0.56, 5.4, null], "600 K": [0.055, 0.55, 5.3, null], "900 K": [0.054, 0.54, 5.3, null]}}, "fermi_level_above_the_conduction_band_bottom_eV": {"300 K": [-0.06, 0.01, 0.15, null], "600 K": [-0.17, -0.04, 0.13, null], "900 K": [-0.3, -0.12, 0.11, null]}, "conductivity_mass_in_electron_masses": {"300 K": [0.51, 0.51, 0.53, null], "600 K": [0.52, 0.52, 0.54, null], "900 K": [0.53, 0.53, 0.54, null]}, "seebeck_mass_in_electron_masses": {"300 K": [0.51, 0.51, 0.51, null], "600 K": [0.51, 0.51, 0.52, null], "900 K": [0.51, 0.52, 0.52, null]}, "highest_power_factor_over_relaxation_time_1e10_W_per_m_K2_s": {"300 K": 3.0, "600 K": 8.3, "900 K": 15}, "doping_at_that_power_factor_per_cm3": {"300 K": 3e+19, "600 K": 9e+19, "900 K": 2e+20}, "seebeck_coefficient_at_that_power_factor_microvolt_per_K": {"300 K": -129, "600 K": -130, "900 K": -129}, "gap_of_these_bands_eV": 7.46}, "ground_state": {"method": "r²SCAN", "program": "dft", "energy_above_hull_meV_per_atom": 0, "magnetic_order": "none"}, "notes_on_the_results": {"notes": ["The bands are r²SCAN's, corrected by a fit to HSE06's own levels at 49 k-points. Near the edges the fit misses a point that is left out of it by about 1 meV, on average.", "The bands have a gap of 7.46 eV, against a gap of 6.37 eV in r²SCAN with spin–orbit coupling.", "Within 0.3 eV of their bottom, the conduction bands have minima at Γ (one valley).", "A null Seebeck coefficient at one doping is where the Fermi level would lie over 0.5 eV beyond the gap, which wasn't calculated."]}, "run_times": {"this_property": ["r²SCAN+SOC single point with band energies, 4 runs (14 atoms, 4×4×4 k-mesh): from 7 s (bands at 3 k-points) to 15 s (bands at 55 k-points) on 16 vCPUs (AMD EPYC), summing to 44 s.", "Gaussian-process model of a hybrid's correction to the bands, 3 runs: 1 s each on 4 vCPUs (AMD EPYC), summing to 3 s.", "HSE06+SOC single point with band energies, 2 runs (14 atoms, 18 k-points, light settings): 96 s (bands at 19 k-points) and 2.0 min (bands at 24 k-points) on 16 vCPUs (AMD EPYC).", "BoltzTraP2, band interpolation and Boltzmann transport (14 atoms, 7 bands, 49 irreducible k-points): 6 s on 4 vCPUs (AMD EPYC).", "BoltzTraP2, band interpolation and search for valleys (14 atoms, 7 bands, 49 irreducible k-points): 3 s on 4 vCPUs (AMD EPYC).", "Together these used 71 vCPU-minutes."]}}